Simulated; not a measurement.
{"formula": "BaPb2IF5", "space_group": "P4/nmm", "property": "electric field gradients and quadrupole couplings", "method": {"name": "r²SCAN", "program": "dft", "known_error": "In our tests on 74 crystals, 83 quadrupole couplings of various elements lay typically 10% from the measured ones, and within 25% four times in five, though small ones can be far off."}, "notes": ["The gradients are for atoms at rest. Vzz is the tensor's principal value of largest size. A coupling is the size of eQVzz/h, for the isotope's tabulated quadrupole moment Q (Stone, IAEA, INDC(NDS)-0833, 2021). A site's number counts its element's sites in the structure's order.", "Spin–orbit coupling is left out, which can move the gradients at and beside Pb and I. In our tests it moved some heavy elements' by next to nothing, and Bi's in Bi₂Se₃ by over half.", "We haven't compared a gradient at Pb1 and Pb2 with measurement, so the known error doesn't cover it.", "The remaining notes are on the crystal's structure and ground state.", "Without spin–orbit coupling, the gap in r²SCAN of a halide of Tl or Pb is typically about 10% too narrow.", "With spin–orbit coupling a gap in r²SCAN is usually too narrow, so it needn't be nearer the real one than the gap without."], "structure": {"origin_choice": 2, "cell": {"a": 6.05, "c": 10.006}, "sites": [["Ba", "2a", 0.75, 0.25, 0], ["Pb", "2c", 0.25, 0.25, 0.2629], ["Pb", "2c", 0.25, 0.25, 0.6961], ["I", "2b", 0.75, 0.25, 0.5], ["F", "2c", 0.25, 0.25, 0.0344], ["F", "8j", 0.0141, 0.0141, 0.8222]], "relaxed_in": "r²SCAN", "starting_structure": "a calculated one from the Materials Project"}, "values": {"sites": {"Ba": {"Vzz_1e21_V_per_m2": 0.33, "asymmetry": 0.0, "isotope": "137Ba", "quadrupole_coupling_size_MHz": 1.9, "highest_NQR_line_MHz": 0.951}, "Pb1": {"Vzz_1e21_V_per_m2": -24.8, "asymmetry": 0.0}, "Pb2": {"Vzz_1e21_V_per_m2": -2.23, "asymmetry": 0.0}, "I": {"Vzz_1e21_V_per_m2": 0.67, "asymmetry": 0.0, "Vzz_axis": "along c", "isotope": "127I", "quadrupole_coupling_size_MHz": 11.2, "highest_NQR_line_MHz": 3.36}, "F1": {"Vzz_1e21_V_per_m2": 4.72, "asymmetry": 0.0}, "F2": {"Vzz_1e21_V_per_m2": 3.62, "asymmetry": 0.34}}}, "ground_state": {"method": "r²SCAN", "program": "dft", "energy_above_hull_meV_per_atom": 0, "magnetic_order": "none"}, "notes_on_the_results": {"notes": ["By Löwdin's projections, I's p orbital along the axis of Vzz holds 1.80 electrons, and the two across it 1.81 each on average. These counts move charge from anions to cations, so they compare only between sites with like neighbours, and to about 0.03 electron. In our tests an imbalance of under 0.2 electron followed the gradient poorly."]}, "run_times": {"this_property": ["r²SCAN single point with electric field gradients (18 atoms, 100 k-points): 17 s on 4 vCPUs (AMD EPYC).", "r²SCAN single point (18 atoms, 100 k-points): 23 s on 4 vCPUs (AMD EPYC).", "Together these used 2.7 vCPU-minutes."]}}